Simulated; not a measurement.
{"material": "Pd(111) on ZrSi₂(111) (C49 structure)", "family": "metal films on ceramics with which they would react", "design": {"metal": "Pd(111)", "substrate": "ZrSi2(111)"}, "interface": "Pd(111) on ZrSi₂(111) (C49 structure)", "metal_structure": "fcc", "model": "A clean film on a clean face, at 0 K. It is strained to a common cell with at least six of its atoms to a layer, and never to a smaller one or a multiple of that, even where the two lattices match, so it usually meets the face at many different sites. The work of adhesion is the work to part them, or twice the metal's surface energy if that is less. The contact angle follows from it by the Young–Dupré equation.", "method": "r²SCAN+rVV10 with PAW at 450 eV, in the DFT code. The learned potential PET-MAD searched for the face's reconstruction and the film's placing, and DFT relaxed the lowest that it found, with the ceramic's lower half held and the film's outer layers rigid. There is no dipole correction. Each material's crystal and surface energy, and an insulator's band edges, were calculated once beforehand, and aren't among this design's timed runs.", "check_against_measurements": {"summary": "This method failed its check. On 45 pairs that would react, changes in the work of adhesion were 1.3 J/m² from those of liquid drops, mostly read at second hand, where 0.45 was allowed and predicting none gives 0.94. Under half of the large changes had the right sign. The drops' works were divided by 0.78, for temperature. A real drop lies on the products of its reaction, while this film lies on the unreacted crystal. The angle was not scored, and the height and any barrier are unchecked.", "properties": {}}, "caution": "Some of these results are doubtful; see the notes after them.", "work_of_adhesion_J_per_m2": 3.78, "work_to_part_J_per_m2": 4.12, "work_to_part_before_sides_relax_J_per_m2": 5.28, "work_to_part_by_PET_MAD_J_per_m2": 3.72, "given_back_as_sides_relax_J_per_m2": {"film": 0.83, "ceramic": 0.33}, "contact_angle_degrees": 0, "metal_surface_energy_J_per_m2": 1.89, "ceramic_surface_energy_mean_of_both_faces_J_per_m2": 1.85, "first_layer_above_highest_ceramic_atom_angstrom": 1.43, "first_layer_to_nearest_ceramic_atom": {"Pd–Si": {"least_angstrom": 2.32, "mean_angstrom": 2.38, "film_atoms": 6, "film_atoms_near_the_least": 6, "near_means_within_angstrom": 0.35}, "Pd–Zr": {"least_angstrom": 2.82, "mean_angstrom": 3.11, "film_atoms": 6, "film_atoms_near_the_least": 5, "near_means_within_angstrom": 0.35}}, "in_the_top_angstrom_of_a_cell_of_the_bare_face": "3 Si and 1 Zr", "area_angstrom2": 39.0, "film_principal_strains": [0.0515, -0.0563], "angle_as_laid_between_film_shortest_in_plane_bond_and_face_shortest_repeat_degrees": 0.0, "k_mesh": [5, 4, 1], "crystals": ["ZrSi₂ is indexed in Cmcm, with a = 3.685 Å, b = 14.809 Å, c = 3.661 Å, as DFT relaxed it. It started from the Crystallography Open Database's entry 1532424, which PET-MAD relaxed first."], "structure_relaxed_by_PET_MAD": {"cell_angstrom": [[0.89, 5.117, 0.0], [-7.63, 0.0, 0.0], [0.0, 0.0, 28.942]], "elements": ["Si", "Zr", "Zr", "Si", "Si", "Si", "Si", "Zr", "Zr", "Si", "Si", "Si", "Si", "Zr", "Zr", "Si", "Si", "Si", "Si", "Zr", "Zr", "Si", "Si", "Si", "Pd", "Pd", "Pd", "Pd", "Pd", "Pd", "Pd", "Pd", "Pd", "Pd", "Pd", "Pd", "Pd", "Pd", "Pd", "Pd", "Pd", "Pd", "Pd", "Pd", "Pd", "Pd", "Pd", "Pd"], "positions_angstrom": [[0.713, 4.547, 5.5], [-0.575, 2.088, 5.911], [-5.278, 0.225, 6.624], [-5.567, 2.897, 6.432], [-2.253, 3.713, 7.407], [-2.726, 1.148, 7.355], [-6.963, 1.892, 8.207], [0.286, 4.578, 8.326], [-4.354, 2.778, 9.08], [-5.502, 0.335, 9.236], [-2.254, 1.098, 9.956], [-1.818, 3.658, 9.958], [-6.168, 4.402, 10.745], [0.268, 1.971, 10.912], [-4.33, 0.158, 11.694], [-4.641, 2.847, 11.773], [-1.364, 3.569, 12.531], [-1.828, 1.025, 12.543], [-6.105, 1.809, 13.354], [-6.409, 4.471, 13.4], [-3.508, 2.687, 14.235], [-4.839, 0.283, 14.633], [-0.844, 3.298, 14.891], [-1.45, 0.728, 14.94], [-4.785, 4.325, 16.514], [-3.724, 6.862, 16.718], [-6.078, 6.713, 15.556], [-2.228, 4.742, 16.169], [-6.424, 9.372, 16.716], [-1.01, 7.225, 16.757], [-3.134, 4.754, 18.808], [-2.615, 7.311, 19.02], [-5.443, 6.322, 18.769], [-8.09, 5.598, 18.92], [-4.888, 8.86, 18.936], [-7.553, 8.156, 18.971], [-1.553, 4.44, 21.195], [-1.108, 6.998, 21.195], [-3.8, 6.145, 21.195], [-6.492, 5.292, 21.195], [-3.355, 8.704, 21.195], [-6.047, 7.851, 21.195], [-4.845, 5.008, 23.442], [-4.401, 7.567, 23.442], [-7.092, 6.714, 23.442], [-2.154, 5.861, 23.442], [-6.647, 9.272, 23.442], [-1.709, 8.42, 23.442]]}, "structure_relaxed_by_DFT": {"cell_angstrom": [[0.89, 5.117, 0.0], [-7.63, 0.0, 0.0], [0.0, 0.0, 28.942]], "elements": ["Si", "Zr", "Zr", "Si", "Si", "Si", "Si", "Zr", "Zr", "Si", "Si", "Si", "Si", "Zr", "Zr", "Si", "Si", "Si", "Si", "Zr", "Zr", "Si", "Si", "Si", "Pd", "Pd", "Pd", "Pd", "Pd", "Pd", "Pd", "Pd", "Pd", "Pd", "Pd", "Pd", "Pd", "Pd", "Pd", "Pd", "Pd", "Pd", "Pd", "Pd", "Pd", "Pd", "Pd", "Pd"], "positions_angstrom": [[0.713, 4.547, 5.5], [-0.575, 2.088, 5.911], [-5.278, 0.225, 6.624], [-5.567, 2.897, 6.432], [-2.253, 3.713, 7.407], [-2.726, 1.148, 7.355], [-6.963, 1.892, 8.207], [0.286, 4.578, 8.326], [-4.354, 2.778, 9.08], [-5.502, 0.335, 9.236], [-2.254, 1.098, 9.956], [-1.818, 3.658, 9.958], [-6.149, 4.398, 10.753], [0.272, 1.968, 10.901], [-4.339, 0.154, 11.706], [-4.623, 2.856, 11.778], [-1.369, 3.571, 12.514], [-1.82, 1.004, 12.525], [-6.079, 1.797, 13.298], [-6.415, 4.464, 13.429], [-3.497, 2.688, 14.244], [-4.813, 0.283, 14.602], [-0.887, 3.336, 14.901], [-1.418, 0.754, 14.954], [-4.764, 4.432, 16.54], [-3.741, 6.961, 16.69], [-6.045, 6.785, 15.472], [-2.216, 4.815, 16.198], [-6.407, 9.382, 16.682], [-0.998, 7.273, 16.747], [-3.112, 4.736, 18.805], [-2.609, 7.295, 18.991], [-5.4, 6.36, 18.778], [-8.055, 5.605, 18.891], [-4.887, 8.904, 18.922], [-7.542, 8.165, 18.953], [-1.569, 4.447, 21.154], [-1.124, 7.006, 21.154], [-3.816, 6.153, 21.154], [-6.508, 5.3, 21.154], [-3.371, 8.711, 21.154], [-6.063, 7.858, 21.154], [-4.862, 5.016, 23.401], [-4.417, 7.574, 23.401], [-7.108, 6.721, 23.401], [-2.17, 5.868, 23.401], [-6.664, 9.28, 23.401], [-1.725, 8.427, 23.401]]}, "work_of_adhesion_is_capped": "The calculated work to part is larger than the metal's own work of cohesion, so the work of adhesion is the latter. The work to part is the interface's, and a margin of under about 0.1 J/m² doesn't settle which would break first.", "notes_on_the_results": {"warnings": ["The first layer's atoms have moved sideways against one another by 0.6 Å in rms, so that layer has turned or rearranged under the rest of the film, and the results are for that structure. In PET-MAD this placing takes 3.72 J/m² to part, against a median of 3.54 for all 16.", "Relaxed from where they part, the two sides would give 4.27 J/m². The work to part is less, since a side lies lower when it's relaxed as it was first made.", "The ceramic itself would cleave for less than the work of adhesion, at 3.70 J/m².", "By PET-MAD's energies of known phases, these two would react, by 0.55 eV an atom. This is their contact before any new phase has grown."]}, "run_times": ["search of a film's placings with PET-MAD (48 atoms): 66 s on 16 vCPUs (AMD EPYC).", "r²SCAN+rVV10 relaxation of a slab, 5 runs (24 to 48 atoms): 56 to 686 s each on 16 vCPUs (Intel Xeon)."]}